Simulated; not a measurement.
{"material": "amorphous SiO₂/largely crystalline HfO₂ with an oxide layer of 50% Po and 50% Ti", "family": "dipole layers between amorphous silica and largely crystalline hafnia", "design": {"dopant": "Po", "codopant": "Ti", "share": 50}, "added_cations_1e14_per_cm2": {"Po": 3.63, "Ti": 3.63}, "method": "Learned potentials made this structure. NEP89 quenched the two films, and PET-MAD relaxed them, and then, with every mass set to 25 u, melted the middle of the stack at 5000 K, held it at 3200 K for 4.5 ps, cooled it to 1400 K in 9 ps and then to 100 K, and relaxed it. r²SCAN at 500 eV (PAW, Γ point, dipole correction) then relaxed it for up to 12 steps, towards 0.12 eV/Å. Atoms tagged 0 stayed where the potentials put them, and those tagged 2 moved as one body. The undoped stacks' and crystalline oxides' values were calculated beforehand in the DFT code, with the same PAW files. A threshold shift is the vacuum step of a blank, which is the same stack with a layer of HfO₂, less this stack's.", "check_against_measurements": "This method missed its check: for six elements, differences between mean shifts were 0.32 V off, where 0.25 was allowed and predicting no change gives 0.44. That supports a large change's direction, and not its size. The other quantities are unchecked. No measured shift was compared for Po. Measured with Ti alone, in other stacks: about +0.25 V for 1 nm of its oxide (Maeng et al., Applied Physics Letters 96, 082905, 2010).", "limits": "There is no silicon channel, gate metal or fixed charge, and the layer was put at the interface by hand. The potentials have no explicit long-range electrostatics. PET-MAD's energies favour large dipoles more than r²SCAN's do, so it probably exaggerates differences between layers. The slab's free faces can set its gap. The melt's height is fixed by an assumed volume for each oxide, which the added thickness mostly repeats.", "note": "This is one small glass. Its step scatters from glass to glass by 0.6 to 1.2 V, depending on the layer, so only the mean of many is a prediction. A state's shares are as the DFT code divides it among the atoms, and another division would give other shares.", "zero_of_the_shifts": "The blank only adds HfO₂ to HfO₂, which should shift nothing, yet its vacuum step lies 0.26 ± 0.05 V from that of the stack with no layer, for an unknown cause. So the zero of these shifts is unsure by about that much, and those from the blank were mostly more negative than the measured ones.", "threshold_shift_of_all_cells_V": {"mean": -0.823, "standard_error": 0.069, "cells": 125, "mean_from_the_stack_with_no_layer": -0.55}, "r2SCAN": {"vacuum_step_hafnia_less_silica_eV": -0.0, "slab_gap_eV": 2.668, "highest_filled_state_shares": {"Si": 0.0, "O": 0.95, "Hf": 0.05, "Ti": 0.0, "Po": 0.0}, "lowest_empty_state_shares": {"Si": 0.01, "O": 0.45, "Hf": 0.07, "Ti": 0.03, "Po": 0.43}, "threshold_shift_V": -1.912, "largest_force_left_eV_per_angstrom": 0.118, "dopants": {"Po": {"effective_coordination_number": 3.64, "oxygen_bond_angstrom": 2.075, "share_of_its_oxygens_on_Si": 0.06, "share_of_its_oxygens_on_Hf": 0.88}, "Ti": {"effective_coordination_number": 4.32, "oxygen_bond_angstrom": 1.857, "share_of_its_oxygens_on_Si": 0.33, "share_of_its_oxygens_on_Hf": 0.61}}, "Si_O_Si_bridges": 42, "oxygens_on_one_Si": 12, "O_O_bonds": 0}, "structure_from_the_learned_potentials": {"cell_angstrom": [10.5, 10.5, 29.0], "elements": "Si Si O O O O Si Si O Si Si Si O O Si O O O O O Si Si Si O Si Si O O Si Si O Si O O O O O Si Si O O O O O O O O O O O Si O Si O O O Si O O O Si O O O O O O O O Si Si O O O O O O O O Hf Hf O Hf Hf O O Hf O O Hf Hf O O O Hf O O O O O O O Hf O O Hf Hf Hf Hf O O Hf Hf O O O Hf Hf O O O O O O Hf O O Hf Hf O O O O Hf O O Hf O O O Hf O Hf O Ti O O O O Po Po O Ti O O O Po O O Po Ti Ti O O O O O O", "tags": "010100010111011111010101011000001110111100011011101101011010000110011010122222112222222112211212121211111112222112212221112122121212211111221111111111111111111111111111", "positions_angstrom": [[0.085, 1.847, 6.209], [1.08, 8.208, 9.26], [5.733, 1.923, 8.872], [1.796, 3.527, 11.607], [9.48, 2.924, 5.578], [9.494, 8.159, 6.149], [8.336, 3.964, 6.205], [0.509, 10.46, 11.356], [6.788, 7.422, 5.919], [3.228, 2.781, 11.388], [6.833, 1.301, 9.888], [5.975, 9.382, 13.373], [6.843, 3.628, 5.63], [3.426, 7.197, 11.852], [4.797, 7.792, 11.216], [4.438, 3.378, 12.323], [3.056, 6.326, 14.295], [0.662, 1.432, 10.723], [8.656, 5.58, 6.1], [6.061, 6.808, 11.47], [0.212, 9.227, 6.5], [0.308, 2.966, 11.188], [4.4, 2.756, 8.477], [9.811, 3.214, 12.458], [8.275, 7.118, 6.581], [8.87, 7.044, 9.579], [1.239, 9.23, 10.534], [4.267, 8.167, 5.138], [3.259, 9.254, 5.888], [3.869, 7.798, 8.256], [1.657, 8.867, 5.777], [5.261, 3.991, 5.891], [7.634, 1.385, 15.758], [8.266, 5.673, 10.123], [1.861, 4.04, 15.818], [4.216, 2.88, 5.266], [5.077, 9.182, 12.021], [6.129, 0.802, 15.585], [7.235, 5.69, 11.355], [3.631, 3.111, 9.838], [1.594, 2.156, 5.66], [10.28, 0.24, 6.013], [2.362, 7.375, 8.684], [4.697, 8.014, 9.624], [1.032, 0.012, 12.896], [8.092, 7.309, 8.201], [8.316, 1.701, 9.401], [3.223, 1.212, 11.829], [6.438, 1.75, 11.4], [3.715, 9.208, 7.459], [6.028, 3.128, 12.101], [9.414, 10.29, 11.41], [5.203, 6.975, 5.817], [6.481, 4.295, 11.093], [8.313, 3.641, 7.785], [8.401, 8.086, 10.705], [8.019, 9.543, 11.233], [0.012, 2.103, 7.811], [10.475, 7.05, 9.516], [4.516, 6.73, 7.257], [3.172, 1.799, 5.937], [5.078, 5.465, 5.191], [3.427, 1.845, 7.548], [4.226, 3.979, 15.128], [10.103, 3.574, 9.853], [3.462, 0.288, 5.381], [4.916, 3.97, 7.504], [5.401, 2.021, 16.412], [7.008, 10.194, 10.138], [9.313, 2.744, 8.679], [2.67, 7.501, 13.278], [0.502, 9.185, 8.119], [3.022, 5.854, 20.197], [4.166, 4.165, 22.049], [1.69, 2.41, 23.807], [4.499, 5.915, 23.861], [9.749, 2.407, 23.862], [1.69, 5.912, 23.808], [1.552, 6.412, 16.607], [0.17, 4.868, 16.673], [3.056, 9.412, 22.334], [6.939, 9.413, 23.806], [5.644, 7.661, 23.436], [0.392, 4.157, 23.437], [4.166, 0.663, 22.05], [1.638, 7.662, 21.848], [0.391, 7.658, 23.435], [1.448, 7.598, 18.934], [7.03, 0.647, 18.626], [0.395, 0.658, 23.437], [8.307, 9.41, 22.334], [7.847, 6.368, 19.445], [0.888, 4.636, 18.606], [9.419, 0.659, 22.049], [4.622, 4.44, 19.275], [6.889, 7.658, 21.849], [6.82, 7.643, 17.276], [1.69, 9.41, 23.807], [8.846, 9.065, 18.057], [6.94, 5.913, 23.808], [0.162, 8.72, 15.576], [3.003, 9.631, 20.158], [9.856, 3.772, 19.787], [3.568, 1.062, 18.083], [9.179, 1.589, 17.659], [0.072, 8.295, 17.568], [7.576, 5.766, 17.568], [3.055, 5.914, 22.334], [5.641, 0.661, 23.436], [4.498, 9.411, 23.861], [6.936, 2.41, 23.806], [3.768, 7.82, 19.312], [3.292, 2.49, 16.46], [9.749, 5.908, 23.859], [1.639, 4.161, 21.851], [0.525, 10.145, 18.654], [8.306, 2.408, 22.335], [8.306, 5.909, 22.334], [4.496, 2.414, 23.862], [0.345, 2.004, 19.83], [3.208, 2.389, 20.244], [7.447, 5.074, 15.426], [9.416, 4.157, 22.05], [9.777, 3.248, 15.467], [3.056, 2.413, 22.334], [6.888, 0.66, 21.85], [8.405, 2.396, 20.123], [5.641, 4.162, 23.438], [8.75, 4.153, 13.859], [6.886, 4.162, 21.851], [8.883, 4.097, 17.946], [1.639, 0.663, 21.849], [9.417, 7.66, 22.047], [7.3, 8.234, 19.273], [1.349, 1.814, 17.076], [5.174, 6.333, 19.19], [2.018, 0.872, 19.487], [5.777, 2.709, 19.33], [4.167, 7.663, 22.047], [9.749, 9.408, 23.861], [9.262, 0.517, 19.384], [2.877, 1.298, 14.81], [7.181, 2.499, 17.708], [8.402, 9.498, 20.35], [2.994, 5.505, 16.042], [10.082, 5.628, 14.642], [1.042, 7.471, 12.944], [8.104, 5.73, 12.731], [9.531, 6.548, 17.156], [10.219, 1.315, 15.981], [5.588, 5.284, 14.448], [3.523, 4.232, 17.683], [5.33, 8.207, 16.364], [5.669, 0.364, 14.039], [3.801, 8.167, 17.38], [4.899, 6.248, 16.113], [5.194, 0.759, 19.668], [10.103, 5.735, 20.478], [3.067, 8.982, 13.815], [9.883, 7.588, 14.077], [2.8, 0.274, 13.384], [1.197, 6.06, 19.818], [5.741, 9.965, 16.402], [6.842, 3.346, 13.494], [6.253, 4.332, 17.801], [7.494, 9.397, 12.768], [5.802, 8.184, 14.445], [5.464, 8.961, 19.491]]}, "structure_after_r2SCAN": {"cell_angstrom": [10.5, 10.5, 29.0], "elements": "Si Si O O O O Si Si O Si Si Si O O Si O O O O O Si Si Si O Si Si O O Si Si O Si O O O O O Si Si O O O O O O O O O O O Si O Si O O O Si O O O Si O O O O O O O O Si Si O O O O O O O O Hf Hf O Hf Hf O O Hf O O Hf Hf O O O Hf O O O O O O O Hf O O Hf Hf Hf Hf O O Hf Hf O O O Hf Hf O O O O O O Hf O O Hf Hf O O O O Hf O O Hf O O O Hf O Hf O Ti O O O O Po Po O Ti O O O Po O O Po Ti Ti O O O O O O", "tags": "010100010111011111010101011000001110111100011011101101011010000110011010122222112222222112211212121211111112222112212221112122121212211111221111111111111111111111111111", "positions_angstrom": [[0.085, 1.847, 6.209], [1.065, 8.185, 9.252], [5.733, 1.923, 8.872], [1.762, 3.447, 11.612], [9.48, 2.924, 5.578], [9.494, 8.159, 6.149], [8.336, 3.964, 6.205], [0.477, 10.395, 11.362], [6.788, 7.422, 5.919], [3.191, 2.701, 11.38], [6.83, 1.24, 9.853], [5.905, 9.215, 13.351], [6.843, 3.628, 5.63], [3.35, 7.074, 11.745], [4.756, 7.639, 11.176], [4.421, 3.312, 12.276], [3.003, 6.102, 14.14], [0.619, 1.357, 10.704], [8.656, 5.58, 6.1], [5.976, 6.597, 11.418], [0.212, 9.227, 6.5], [0.281, 2.887, 11.184], [4.4, 2.756, 8.477], [9.749, 3.075, 12.424], [8.275, 7.118, 6.581], [8.842, 7.0, 9.584], [1.225, 9.182, 10.538], [4.267, 8.167, 5.138], [3.259, 9.254, 5.888], [3.869, 7.798, 8.256], [1.657, 8.867, 5.777], [5.261, 3.991, 5.891], [7.54, 1.188, 15.588], [8.239, 5.609, 10.078], [1.779, 3.777, 15.697], [4.216, 2.88, 5.266], [5.047, 9.017, 11.979], [6.041, 0.609, 15.544], [7.197, 5.53, 11.3], [3.603, 3.066, 9.834], [1.594, 2.156, 5.66], [10.28, 0.24, 6.013], [2.362, 7.375, 8.684], [4.725, 7.959, 9.6], [0.999, -0.078, 12.898], [8.092, 7.309, 8.201], [8.311, 1.692, 9.397], [3.186, 1.139, 11.834], [6.375, 1.59, 11.375], [3.715, 9.208, 7.459], [5.994, 2.986, 12.049], [9.383, 10.203, 11.418], [5.203, 6.975, 5.817], [6.514, 4.103, 11.01], [8.313, 3.641, 7.785], [8.347, 7.994, 10.745], [7.978, 9.479, 11.223], [0.012, 2.103, 7.811], [10.448, 7.033, 9.506], [4.516, 6.73, 7.257], [3.172, 1.799, 5.937], [5.078, 5.465, 5.191], [3.427, 1.845, 7.548], [4.172, 3.756, 15.064], [10.108, 3.551, 9.857], [3.462, 0.288, 5.381], [4.916, 3.97, 7.504], [5.292, 1.82, 16.368], [7.035, 10.126, 10.063], [9.313, 2.744, 8.679], [2.6, 7.328, 13.191], [0.502, 9.185, 8.119], [2.758, 5.7, 20.015], [3.742, 3.982, 21.885], [1.265, 2.226, 23.643], [4.074, 5.732, 23.697], [9.324, 2.224, 23.698], [1.265, 5.729, 23.644], [1.457, 6.139, 16.462], [0.09, 4.597, 16.567], [2.631, 9.228, 22.17], [6.514, 9.23, 23.642], [5.219, 7.478, 23.272], [-0.032, 3.974, 23.272], [3.742, 0.48, 21.886], [1.214, 7.479, 21.684], [-0.033, 7.475, 23.271], [1.202, 7.456, 18.749], [6.737, 0.512, 18.564], [-0.03, 0.475, 23.273], [7.882, 9.227, 22.17], [7.625, 5.982, 19.467], [0.684, 4.332, 18.498], [8.994, 0.476, 21.885], [4.481, 4.376, 19.221], [6.464, 7.475, 21.684], [6.531, 7.336, 17.335], [1.265, 9.227, 23.643], [8.49, 8.664, 18.09], [6.516, 5.73, 23.644], [-0.214, 8.511, 15.476], [2.632, 9.488, 19.98], [9.606, 3.579, 19.719], [3.387, 0.839, 17.964], [8.894, 1.353, 17.599], [-0.283, 8.143, 17.503], [7.53, 5.564, 17.503], [2.63, 5.731, 22.17], [5.217, 0.478, 23.272], [4.073, 9.228, 23.697], [6.512, 2.227, 23.642], [3.431, 7.71, 19.207], [3.184, 2.29, 16.447], [9.325, 5.725, 23.695], [1.214, 3.978, 21.687], [0.129, 9.993, 18.432], [7.881, 2.225, 22.171], [7.881, 5.726, 22.17], [4.071, 2.231, 23.698], [-0.026, 1.782, 19.744], [2.813, 2.155, 20.096], [7.325, 4.898, 15.385], [8.992, 3.974, 21.886], [9.693, 3.006, 15.386], [2.631, 2.23, 22.17], [6.464, 0.477, 21.686], [8.037, 2.267, 19.94], [5.216, 3.979, 23.273], [8.651, 3.948, 13.836], [6.461, 3.979, 21.687], [8.704, 3.836, 17.829], [1.214, 0.48, 21.685], [8.992, 7.477, 21.883], [6.808, 7.8, 19.389], [1.158, 1.662, 17.108], [5.002, 6.332, 19.327], [1.669, 0.735, 19.244], [5.416, 2.559, 19.258], [3.743, 7.48, 21.883], [9.324, 9.225, 23.697], [8.843, 0.283, 19.314], [2.776, 1.078, 14.826], [6.947, 2.375, 17.774], [7.857, 9.306, 20.223], [2.894, 5.268, 15.904], [9.96, 5.447, 14.576], [0.97, 7.301, 12.902], [8.024, 5.556, 12.695], [9.448, 6.258, 17.113], [10.019, 1.092, 16.012], [5.477, 5.102, 14.4], [3.398, 4.091, 17.617], [5.173, 8.014, 16.317], [5.498, 0.172, 14.01], [3.62, 7.984, 17.266], [4.752, 6.068, 16.009], [4.871, 0.568, 19.606], [9.935, 5.558, 20.347], [3.003, 8.798, 13.758], [9.759, 7.363, 13.92], [2.78, 0.122, 13.366], [0.948, 5.858, 19.564], [5.684, 9.753, 16.348], [6.772, 3.183, 13.449], [6.074, 4.25, 17.804], [7.428, 9.335, 12.752], [5.764, 7.976, 14.378], [5.104, 8.88, 19.387]]}, "run_times": ["melt and quench of 2 cells with the learned potential PET-MAD, 64 runs (168 atoms): 2,137 to 4,847 s each on 4 vCPUs (AMD EPYC, Intel Xeon).", "r²SCAN relaxation, 127 runs (168 atoms): 443 to 2,405 s each on 16 vCPUs (AMD EPYC, Intel Xeon).", "HSE06 single point, 4 runs (168 atoms): 873 to 1,854 s each on 16 vCPUs (AMD EPYC, Intel Xeon)."]}